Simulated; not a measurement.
{"formula": "Cu2As", "space_group": "P4/nmm", "property": "surface energy and work function", "of": {"face": "(1 0 0)", "termination": "half a plane of Cu2As, with Cu2As at 1.89 Å beneath it as cut"}, "method": {"name": "r²SCAN on a slab", "program": "dft", "known_error": "In our r²SCAN tests, work functions were 0.2 eV too low on average and up to 0.7 (37 faces of 16 crystals), and five elements' mean surface energies within 21% of measurement; compounds' are untested."}, "notes": ["The surface stress is rough: in our test on one face of a metal, it went from 0.8 to 1.9 N/m with the mesh and the thickness.", "The cut leaves half of one plane on each side, and a face that ends in a whole plane can have very different values.", "The cut breaks 27.1 Cu–As (2.53 to 2.68 Å) and 27.1 Cu–Cu (2.58 to 2.68 Å) bonds per nm², for the two new faces together.", "The slab is bare and stoichiometric. A learned potential (PET-OMat) chose its cut and starting positions, from which r²SCAN relaxed it, with its middle held. A reconstruction may have been missed, and no other thickness was tried."], "caution": "Some of these results are doubtful; see the notes after them.", "values": {"surface_energy_J_per_m2": 0.79, "work_function_eV": 4.8, "tensile_surface_stress_averaged_over_directions_N_per_m": -0.3, "outer_atoms_move_out_from_slab_middle_A": {"Cu": {"least": -1.37, "greatest": -0.3}, "As": -0.04}}, "structure": {"origin_choice": 2, "cell": {"a": 3.785, "c": 5.855}, "sites": [["Cu", "2a", 0.75, 0.25, 0], ["Cu", "2c", 0.25, 0.25, 0.3007], ["As", "2c", 0.25, 0.25, 0.7145]], "relaxed_in": "r²SCAN", "starting_structure": "a measured one from the Crystallography Open Database", "slab": {"atoms": 48, "thickness_A": 15.1, "surface_cell": {"a": 3.79, "b": 11.71, "gamma": 90.0}}}, "ground_state": {"method": "r²SCAN", "program": "dft", "energy_above_hull_meV_per_atom": 16, "magnetic_order": "none"}, "notes_on_the_results": {"notes": ["Relaxing forms new Cu–Cu bonds of 2.54 Å in place of severed ones.", "It moves Cu atoms by up to 1.5 Å, so the values are of a face that has rearranged, and may no longer end as it was cut.", "Another cut of this face gives 0.89 J/m²."]}, "run_times": {"this_property": ["The learned potential PET-OMat, first guess at the structure, which DFT may not use (6 atoms): 10 s on 4 vCPUs (AMD EPYC).", "The learned potential PET-OMat, screening and relaxations of candidate slabs, 4 runs (at most 112 atoms): from 43 s (1 face) to 6.8 min (13 faces) on 16 vCPUs (AMD EPYC), summing to 9.7 min.", "r²SCAN relaxation in a fixed cell, 4 runs (cell with vacuum): from 14 s (18 atoms, 100 k-points, 4 steps) to 1.8 min (48 atoms, 40 k-points, 5 steps) on 16 vCPUs (AMD EPYC), summing to 3.7 min.", "r²SCAN single point, 5 runs: from 16 s (18 atoms, 225 k-points, cell with vacuum) to 2.0 min (48 atoms, 75 k-points, cell with vacuum) on 16 vCPUs (AMD EPYC), summing to 4.2 min.", "r²SCAN single point, 3 runs (6 atoms): from 17 s (2,700 k-points) to 45 s (2,520 k-points) on 4 vCPUs (AMD EPYC), summing to 93 s.", "Together these used 4.8 vCPU-hours.", "These runs were for 4 cuts of its faces together."]}}